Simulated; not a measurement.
{"formula": "AsSe2", "space_group": "C2/m", "property": "Bader charges", "method": {"name": "r²SCAN+rVV10, with Bader's analysis of the density", "program": "our DFT code", "known_error": "In our tests on over 100 crystals, our DFT code's and VASP's mean charges of an element differed by 0.01 e in the median, and by about 0.3 e at most, in perchlorates, where our DFT code's match a calculation with all the electrons."}, "notes": ["Sites are numbered by element in the order of the structure's list, and are given only where an element's atoms differ by 0.05 e or more.", "A Bader charge is not an oxidation state: in a salt it's usually smaller, and in an alloy it also counts how the atoms share the space.", "Our own script averages the atoms' charges, and gives any maximum of the density on a bond between two like atoms of a non-metal or metalloid to those atoms."], "caution": "The crystal's structure or ground state is in some doubt; see the notes after the results.", "values": {"mean_charges_e": {"As": 0.63, "Se": -0.32}, "charges_of_unlike_sites_e": {"Se1": -0.42, "Se2": -0.21}, "mean_basin_volumes_Å3": {"As": 18.9, "Se": 28.9}}, "structure": {"cell": {"a": 14.973, "b": 3.851, "c": 5.711, "beta": 111.29}, "sites": [["As", "4i", 0.1567, 0, 0.0564], ["Se", "4i", 0.2096, 0, 0.7109], ["Se", "4i", 0.4726, 0, 0.1706]], "relaxed_in": "r²SCAN+rVV10", "starting_structure": "a calculated one from the Alexandria database"}, "ground_state": {"method": "r²SCAN+rVV10", "program": "our DFT code", "energy_above_hull_meV_per_atom": 41, "magnetic_order": "none"}, "notes_on_the_results": {"notes": ["The remaining notes are on the crystal's structure and ground state.", "Another structure of this formula, one from Alexandria in space group C2, lies 26 meV per atom below the crystal.", "At its size, the gap in r²SCAN+rVV10 is typically 20 to 40% too narrow, by our tests, and can be under half the real one."]}, "run_times": {"this_property": ["Our DFT code, r²SCAN+rVV10 single point with Bader charges (6 atoms, 240 k-points): 19 s on 4 vCPUs (AMD EPYC)."]}}